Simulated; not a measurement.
{"formula": "CaV5O7", "space_group": "P2_1/m", "property": "refractive index and optical absorption", "method": {"name": "r²SCAN+U by independent particles, moved to HSE06's gap, without excitons, local fields, phonons or spin–orbit coupling", "program": "dft"}, "notes": ["HSE06 can hold up moments and open a false gap in a compound that is really a metal, as many with one d electron or a mixed valence are.", "The remaining notes are on the crystal's structure and ground state.", "In our tests on oxides, the gap in r²SCAN with a U missed measured ones by 0.5 eV on average, and was about as often too wide as too narrow.", "r²SCAN+U can choose the wrong magnetic order, or give one to a crystal that really has none.", "With a U, an order of the d orbitals can distort a crystal far more than it really does."], "caution": "Some of these results are doubtful; see the notes after them.", "structure": {"cell": {"a": 3.032, "b": 17.737, "c": 5.237, "beta": 106.18}, "sites": [["Ca", "2e", 0.1971, 0.25, 0.4231], ["V", "2a", 0, 0, 0], ["V", "4f", 0.2753, 0.574, 0.5434], ["V", "4f", 0.4494, 0.1504, 0.922], ["O", "2e", 0.5359, 0.25, 0.078], ["O", "4f", 0.0897, 0.1095, 0.1769], ["O", "4f", 0.1888, 0.6724, 0.3358], ["O", "4f", 0.3654, 0.0384, 0.7354]], "relaxed_in": "r²SCAN+U (U = 1 eV on V)", "starting_structure": "a calculated one from the Materials Project"}, "values": {"refractive_index_at_589_nm": null, "onset_of_direct_absorption_at_1_per_μm_eV": null}, "ground_state": {"method": "r²SCAN+U", "program": "dft", "energy_above_hull_meV_per_atom": 17, "magnetic_order": "antiferromagnetic"}, "notes_on_the_results": {"notes": ["The unshifted direct gap is under 0.15 eV. The dipoles grow as one over that gap, and a shift doesn't shrink them, so the absorption near the edge can be far too high. So none of the figures in these notes is given as a value.", "Optical spectrum by independent particles, in the DFT code with r²SCAN+U, without excitons, local fields, phonons or spin–orbit coupling. Every transition is moved up by 1.02 eV, which makes the least direct gap 1.13 eV, as in HSE06. That is also its band gap.", "The transition across r²SCAN+U's least direct gap is weak: its Kane energy 2|p|²/m is 0.03 eV, as a mean over polarisations. No transition at that point up to 3.0 eV higher has a mean Kane energy of 1 eV. But absorption is strong just above that gap, from transitions at other k-points, so this one doesn't describe the edge, which is given no Kane energy.", "Averaged over polarisations, absorption reaches 1 per μm (10⁴ cm⁻¹) at 1.13 eV, which is at the band gap of 1.13 eV, and 10 per μm at 1.13 eV. At 589 nm (2.10 eV) it is 6.2 per μm.", "Some polarisation reaches 1 per μm at 1.13 eV, and at 1.26 eV all of them do, a spread of 0.13 eV. The first polarisation lies at 23° from c and the last at 36° from a, 87° apart.", "Up to 8 eV, the mean ε₂ has peaks of 14 at 1.3 eV and 4.6 at 5.7 eV.", "With the ions held, the mean permittivity is 8.04 in the static limit, for a long-wave index of 2.84 and a birefringence of 0.860. At 589 nm the mean refractive index is 1.67 (1.43 at 30° from c, 1.34 along b and 2.19 at 46° from a), with a birefringence of 0.844. That photon's energy lies above the direct gap, so the index there is the real part of a complex one, and can change fast with the wavelength. The mean index rises by 0.4826 from 656 to 486 nm, for an Abbe number of 1.4, which doesn't count, since the crystal absorbs at or near those wavelengths.", "Sunlight (AM1.5G) offers 43.5 mA/cm² above the band gap of 1.13 eV, of which a film 500 nm thick on a mirror, with no reflection at its front, absorbs 42.8. With only the radiative loss of a perfect absorber with that gap, the film's efficiency would be 32.9%.", "The shift exceeds the gap that it corrects, so the strength of the absorption near the edge is uncertain. In a magnet one shift for all transitions is crude, and those within an ion's own shell, which colour many such crystals, are missing.", "The remaining notes are on the crystal's structure and ground state.", "The crystal's relaxation began in space group Cmc2_1 with 26 atoms in the primitive cell, and didn't keep that symmetry."], "on_the_method": {"known_error": "Our tests don't cover a spectrum that fails its checks."}}, "run_times": {"this_property": ["HSE06 single point with band energies (52 atoms, 12 k-points, bands at 2 k-points, spin-polarised): 92 s on 32 vCPUs (AMD EPYC).", "r²SCAN+U single point with independent-particle optics, 2 runs (52 atoms, 80 k-points, spin-polarised): 5.9 min (1 k-point for the optics, 178 empty bands) and 2.6 h (249 empty bands) on 16 vCPUs (AMD EPYC).", "Together these used 43 vCPU-hours."]}}